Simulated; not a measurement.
{"formula": "CaPd2Zn9", "space_group": "P6/mmm", "property": "electric field gradients and quadrupole couplings", "method": {"name": "r²SCAN", "program": "our DFT code", "known_error": "In our tests on 74 crystals, 83 quadrupole couplings of various elements lay typically 10% from the measured ones, and within 25% four times in five, though small ones can be far off."}, "notes": ["The gradients are for atoms at rest. Vzz is the tensor's principal value of largest size. A coupling is the size of eQVzz/h, for the isotope's tabulated quadrupole moment Q (Stone, IAEA, INDC(NDS)-0833, 2021). A site's number counts its element's sites in the structure's order.", "The gradient at Pd is what is left of large parts that cancel. In our repeats of gradients over 0.3 × 10²¹ V/m² that passed our other checks, our DFT code's and VASP's sizes differed by over a quarter at 3 of 36 sites of Pd and 12 of 55 of Pt."], "caution": "Some of these results are doubtful; see the notes after them.", "structure": {"cell": {"a": 8.609, "c": 2.976}, "sites": [["Ca", "1a", 0, 0, 0], ["Pd", "2c", "1/3", "2/3", 0], ["Zn", "3f", 0.5, 0, 0], ["Zn", "6m", 0.1844, 0.3688, 0.5]], "relaxed_in": "r²SCAN", "starting_structure": "a calculated one from the Alexandria database"}, "values": {"sites": {"Ca": {"Vzz_1e21_V_per_m2": 2.43, "asymmetry": 0.0, "isotope": "43Ca", "quadrupole_coupling_size_MHz": 2.4, "highest_NQR_line_MHz": 0.514}, "Pd": {"Vzz_1e21_V_per_m2": 2.12, "asymmetry": 0.0, "isotope": "105Pd", "quadrupole_coupling_size_MHz": 33.8, "highest_NQR_line_MHz": 10.1}, "Zn1": {"Vzz_1e21_V_per_m2": -8.33, "asymmetry": 0.29, "Vzz_axis": "at right angles to c (towards a neighbouring Pd)", "isotope": "67Zn", "quadrupole_coupling_size_MHz": 24.6, "highest_NQR_line_MHz": 7.25}, "Zn2": {"Vzz_1e21_V_per_m2": -4.01, "asymmetry": 0.0, "Vzz_axis": "at right angles to c", "isotope": "67Zn", "quadrupole_coupling_size_MHz": 11.8, "highest_NQR_line_MHz": 3.55}}}, "ground_state": {"method": "r²SCAN", "program": "our DFT code", "energy_above_hull_meV_per_atom": 122, "magnetic_order": "none"}, "notes_on_the_results": {"notes": ["At Ca and Pd, a coarser mesh of k-points may change the gradient by up to a quarter, or by 0.04 × 10²¹ V/m² where it is small.", "The remaining notes are on the crystal's structure and ground state.", "Another structure of this formula, one from Alexandria in space group I4_1/amd, lies 107 meV per atom below the crystal."]}, "run_times": {"this_property": ["Our DFT code, r²SCAN single point with electric field gradients (12 atoms, 1,344 k-points): 26 s on 16 vCPUs (Intel Xeon).", "Our DFT code, r²SCAN single point with electric field gradients (12 atoms, 612 k-points): 27 s on 4 vCPUs (Intel Xeon).", "Together these used 8.7 vCPU-minutes."]}}